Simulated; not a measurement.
{"formula": "MgZn3Se4", "space_group": "P-43m", "property": "phonon spectrum", "method": {"name": "harmonic phonons by finite displacements in r²SCAN", "program": "The DFT code for the forces and phonopy 4.13 for the interpolation, with our own scripts for the force constants and sums", "known_error": "In our tests of r²SCAN on insulators without moments, the highest optical frequency at Γ, without any longitudinal shift, was typically 1.3% from the measured one (91 crystals) and the entropy at 298 K 1.2% (62), with nine in ten within about 6 and 4%, but one soft polar mode was 30% too low."}, "notes": ["The force constants are from frozen waves at 5 distinct wavevectors, on a superlattice that is at least 16 Å across.", "The LO–TO splitting is from Born charges and ε∞ found by perturbation theory with r²SCAN.", "The optical frequencies at Γ are without the shift of the longitudinal modes.", "The sums over the modes are given whether or not the crystal survives to each temperature, and leave out anharmonicity and thermal expansion.", "An instability between the calculated wavevectors could be missed, as could a weak one to a uniform strain.", "The Debye temperature is that of a Debye spectrum with the same mean frequency, and can lie far from the usual one, which rests on the sound waves.", "The dispersion's lines are in the reciprocal axes of the conventional cell, and run from Γ up to the wave that doubles the primitive cell. A point with * is interpolated, which is least sure for the lowest branches, and can make a real mode imaginary. At ζ = 0 the longitudinal modes have their shift for that direction.", "The remaining notes are on the crystal's structure and ground state.", "The gap in r²SCAN is typically 20 to 30% too narrow, by our tests."], "values": {"has_imaginary_modes": false, "highest_frequency_cm-1": 321, "optical_frequencies_at_gamma_cm-1": [71, 71, 71, 78, 78, 78, 188, 188, 189, 198, 198, 198, 199, 199, 199, 200, 200, 200, 301, 301, 301], "highest_longitudinal_frequency_at_gamma_cm-1": 319, "frequencies_at_zone_boundary_cm-1": {"R": [53, 53, 53, 54, 54, 60, 60, 60, 170, 174, 174, 174, 196, 196, 196, 200, 200, 204, 204, 204, 206, 302, 302, 302], "X": [57, 57, 67, 67, 81, 91, 99, 99, 108, 127, 174, 176, 183, 183, 196, 196, 201, 201, 210, 224, 232, 294, 294, 321], "M": [58, 61, 65, 65, 86, 87, 87, 106, 140, 144, 148, 148, 194, 194, 197, 197, 201, 205, 217, 217, 221, 297, 297, 307]}, "dispersion_cm-1": {"(ζ, 0, 0)": {"ζ = 0": [0, 0, 0, 71, 71, 71, 78, 78, 78, 188, 188, 189, 198, 198, 199, 199, 199, 199, 200, 200, 230, 301, 301, 319], "ζ = 1/8*": [17, 17, 31, 72, 72, 73, 80, 80, 80, 178, 185, 187, 196, 196, 199, 199, 201, 201, 202, 207, 231, 300, 300, 319], "ζ = 1/4*": [34, 34, 60, 73, 73, 76, 86, 87, 87, 161, 180, 182, 191, 191, 198, 198, 201, 201, 206, 216, 232, 297, 297, 320], "ζ = 3/8*": [49, 49, 70, 70, 80, 84, 95, 95, 96, 142, 177, 177, 186, 186, 197, 197, 201, 201, 209, 222, 232, 295, 295, 320], "ζ = 1/2": [57, 57, 67, 67, 81, 91, 99, 99, 108, 127, 174, 176, 183, 183, 196, 196, 201, 201, 210, 224, 232, 294, 294, 321]}, "(ζ, ζ, 0)": {"ζ = 0": [0, 0, 0, 71, 71, 71, 78, 78, 78, 188, 188, 189, 198, 198, 199, 199, 199, 199, 200, 200, 230, 301, 301, 319], "ζ = 1/8*": [17, 28, 46, 71, 74, 74, 79, 82, 86, 174, 177, 184, 194, 198, 198, 199, 200, 201, 206, 208, 230, 299, 300, 318], "ζ = 1/4*": [34, 54, 71, 75, 79, 80, 84, 91, 101, 157, 159, 176, 190, 197, 198, 200, 201, 201, 213, 214, 227, 298, 299, 313], "ζ = 3/8*": [50, 67, 71, 72, 75, 84, 90, 103, 121, 146, 149, 163, 192, 195, 197, 200, 202, 203, 216, 217, 221, 298, 299, 307], "ζ = 1/2": [58, 61, 65, 65, 86, 87, 87, 106, 140, 144, 148, 148, 194, 194, 197, 197, 201, 205, 217, 217, 221, 297, 297, 307]}, "(ζ, ζ, ζ)": {"ζ = 0": [0, 0, 0, 71, 71, 71, 78, 78, 78, 188, 188, 189, 198, 198, 199, 199, 199, 199, 200, 200, 230, 301, 301, 319], "ζ = 1/8*": [24, 24, 60, 71, 74, 74, 82, 82, 90, 173, 173, 178, 198, 198, 198, 199, 199, 199, 209, 209, 230, 299, 299, 317], "ζ = 1/4": [43, 43, 67, 71, 71, 87, 87, 95, 118, 159, 159, 161, 197, 198, 198, 200, 200, 200, 212, 212, 226, 298, 298, 311], "ζ = 3/8*": [53, 53, 58, 64, 64, 70, 70, 79, 152, 166, 166, 166, 196, 197, 197, 201, 201, 202, 207, 207, 215, 300, 300, 305], "ζ = 1/2": [53, 53, 53, 54, 54, 60, 60, 60, 170, 174, 174, 174, 196, 196, 196, 200, 200, 204, 204, 204, 206, 302, 302, 302]}}, "density_of_states": {"bin_width_cm-1": 20, "percent_of_modes": [0, 1, 6, 16, 10, 2, 2, 5, 7, 18, 16, 4, 0, 0, 8, 5, 0]}, "mean_frequency_cm-1": 163, "mean_frequency_by_element_cm-1": {"Mg": 261, "Zn": 143, "Se": 154}, "debye_temperature_of_the_mean_frequency_K": 313, "widest_gap_cm-1": 62, "branch_groups": [{"branches": 21, "range_cm-1": [0, 232], "kinetic_energy_percent": {"Se": 54, "Zn": 43}}, {"branches": 3, "range_cm-1": [294, 321], "kinetic_energy_percent": {"Mg": 80, "Se": 19}}], "zero_point_energy_meV_per_atom": 30.3, "vibrational_free_energy_meV_per_atom": {"50 K": 30, "100 K": 25, "200 K": 4, "298 K": -27, "600 K": -166, "1000 K": -411}, "vibrational_entropy_J_per_K_mol_atoms": {"50 K": 4.5, "100 K": 12.8, "200 K": 26.2, "298 K": 35.2, "600 K": 52.1, "1000 K": 64.7}, "isochoric_heat_capacity_J_per_K_mol_atoms": {"50 K": 8.0, "100 K": 16.0, "200 K": 21.9, "298 K": 23.5, "600 K": 24.6, "1000 K": 24.8}, "isochoric_specific_heat_at_298_K_J_per_g_K": 0.35, "mean_on_site_force_constant_N_per_m": {"Mg": 108, "Zn": 94, "Se": 132}, "rms_displacement_along_one_axis_at_298_K_Å": {"Mg": 0.115, "Zn": 0.117, "Se": 0.102}, "rms_displacement_along_one_axis_at_0_K_Å": {"Mg": 0.059, "Zn": 0.049, "Se": 0.043}}, "structure": {"cell": {"a": 5.738}, "sites": [["Mg", "1a", 0, 0, 0], ["Zn", "3c", 0, 0.5, 0.5], ["Se", "4e", 0.2562, 0.2562, 0.2562]], "relaxed_in": "r²SCAN", "starting_structure": "an ordered model of a disordered alloy, made by putting other elements into a structure from the Materials Project or the Crystallography Open Database and relaxing it with the learned potential PET-OMat"}, "ground_state": {"method": "r²SCAN", "program": "dft", "energy_above_hull_meV_per_atom": 14, "magnetic_order": "none"}, "notes_on_the_results": {"notes": ["The zone's boundary is listed only where a wave doubles the cell. The softest mode there has 51% of its kinetic energy on Zn and 49% on Se. Zn moves furthest."]}, "run_times": {"this_property": ["r²SCAN single point, 5 runs (8 atoms, 128 k-points): 10 to 21 s each on 4 vCPUs (AMD EPYC), summing to 88 s.", "r²SCAN single point, 16 runs: from 10 s (16 atoms, 64 k-points) to 34 s (32 atoms, 32 k-points) on 16 vCPUs, summing to 5.4 min.", "r²SCAN DFPT permittivity and Born charges with their ground state (8 atoms, 5×5×5 k-mesh, 5×5×5 k-mesh for the density and further k-points of its own for the field's response): 28 s on 4 vCPUs (AMD EPYC).", "phonopy, phonon spectrum and thermal properties from given force constants (8 atoms): 1 s on 4 vCPUs (Intel Xeon).", "phonopy, phonon density of states from given force constants (8 atoms): 1 s on 4 vCPUs (Intel Xeon).", "phonopy, phonon dispersion from given force constants (8 atoms): 1 s on 4 vCPUs (Intel Xeon).", "Together these used 95 vCPU-minutes."]}}